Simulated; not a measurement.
{"step": "Si–Si + H₂ → Si–H + H–Si", "site": "a vacancy of O", "place": "2.8 Å into the amorphous SiO₂ from interface 2, the N face, (000-1), of GaN under SiO₂", "stack": "SiO₂ on the polar faces of GaN", "series": ["the step Si–Si + H₂ → Si–H + H–Si, at the O vacancy of amorphous SiO₂ in a stack of SiO₂ on the polar faces of GaN, by its depth at interface 2, the N face, (000-1), of GaN under SiO₂"], "model": "The clean cell has 266 atoms and is 11.5 × 11.5 Å in the plane. It repeats 12 Å of GaN and 13 Å of amorphous SiO₂, with no vacuum. In the plane the GaN has r²SCAN's lattice constant (a = 3.184 Å). The film is one small, fully bonded network of about 2.3 g/cm³, which stands in for the glass. Interface 1 has 12 Ga–O bonds to the film. Interface 2 has seven N–Si and four N–Ga bonds to the film, with four Ga atoms in the film beside it. Both faces' bonding was chosen by counting electrons, to fill every bond and to offset the crystal's polarisation. The cell has one threefold Ga atom and three threefold O atoms. The cell is one of 48 networks that were annealed by switching bonds under a model of springs, with six H atoms on chosen sorts of site. The learned potential PET-MAD relaxed the lowest, and r²SCAN chose among eight for a low energy, a clean gap, a small field in the channel and a usual density. The cell was aged until 47 anneals and pushes with PET-MAD proposed nothing that r²SCAN put 0.01 eV lower. r²SCAN then relaxed its atoms and its period. A real interface has many local structures, and this is only one.", "method": "Plane-wave PAW DFT in our DFT code, with waves that fade out about a cutoff of 510 eV and end at 561, the one k-point (¼, ¼, ¼) and 0.01 eV of Gaussian smearing. A model of springs sketched routes for this step, with its possible partners and the sides from which they meet. A learned potential followed those, and proposed 4 routes. The meta-GGA r²SCAN took a single point at each one's top, and relaxed the ends of the lowest 2, with all atoms free in a fixed lattice. It ran a climbing-image nudged elastic band of five inner images on 1 of them. The screened hybrid HSE06 then relaxed that route's ends and band again. The values in the double range-separated hybrid HISS are single points on HSE06's structures. The values in r²SCAN+rVV10 and the GGA RPBE are single points on r²SCAN's structures. The periodic images of each stage's fitted dipole are removed by this study's own model of layered dielectrics. Every functional's start, top and end were solved with a search for lower electronic states. This is one step at one site of one model, and another mechanism can be lower. The energies have no vibrations, tunnelling or temperature.", "known_errors": "Against 10 measured activation energies of H₂'s reaction with dangling bonds and of the H's loss, with zero-point terms, HSE06 was 0.35 eV off on average (16% of their size). That missed our marks, but beat predicting no change between like cases. The others' mean misses were: HISS 0.36 eV (17%), r²SCAN 0.39 eV (18%). At the Si and Ge of a channel, its barriers counted from H₂ in the gas were on average 0.33 eV too low (21%), and its energies to free an H atom 0.48 eV too high (18%). Some of the measured barriers count from H₂ dissolved in the oxide, which could move that first error by 0.1 eV (6%) either way. Those are all in Si, SiGe, SiC or SiO₂, and no other material's, passivant's or step's energy was checked. In 162 cases drawn at random, a wider search from another seed found a top over 0.1 eV lower in r²SCAN for 11, by up to 1.05 eV (65% of its barrier). In 124 cases, VASP's r²SCAN barrier on the same structures differed by 0.01 eV on average (0.9%). A site alone was relaxed once from the clean stack's structure, with no search for lower forms. ", "conventions": "The reaction energy is the end's less the start's. Each is this route's own local minimum, with the reactants or the products side by side, and their lowest form can lie well under it. Atoms keep their numbers in the clean stack, but for added ones and the site's own H, which follow those, and z runs across the layers. Each near atom is given in one periodic image, so a bond may cross the cell's edge. An IAO charge is an atom's charge in our DFT code's intrinsic atomic orbitals.", "bonds_in_HSE06": {"broken": ["Si179–Si183", "H267–H268"], "formed": ["Si179–H268", "Si183–H267"]}, "barrier_eV": {"HSE06": 1.11, "HISS": 1.08, "r²SCAN": 1.1, "r²SCAN+rVV10": 1.1, "RPBE": 1.44}, "reverse_barrier_eV": {"HSE06": 2.87, "HISS": 3.28, "r²SCAN": 2.78, "r²SCAN+rVV10": 2.76, "RPBE": 2.28}, "reaction_energy_eV": {"HSE06": -1.76, "HISS": -2.19, "r²SCAN": -1.67, "r²SCAN+rVV10": -1.66, "RPBE": -0.84}, "eV over the neutral site alone and H₂ in the gas": {"start": {"HSE06": 0.05, "HISS": 0.01, "r²SCAN": -0.01, "r²SCAN+rVV10": -0.1, "RPBE": 0.21}, "top": {"HSE06": 1.15, "HISS": 1.1, "r²SCAN": 1.1, "r²SCAN+rVV10": 1.0, "RPBE": 1.65}, "end": {"HSE06": -1.71, "HISS": -2.18, "r²SCAN": -1.68, "r²SCAN+rVV10": -1.76, "RPBE": -0.63}}, "agreement_of_the_functionals": {"spread_of_the_barrier": "0.36 eV, or 32% of HSE06's barrier", "all_give_the_reaction_energy_one_sign": true}, "paths": {"HSE06": {"distance_along_it_angstrom": [0.0, 1.06, 1.82, 2.93, 4.18, 5.44, 6.67], "uncorrected_energy_eV": [0.0, 0.0, 0.04, 0.33, 1.11, -1.56, -1.76], "lengths_angstrom": {"Si179–Si183": [2.57, 2.57, 2.59, 2.63, 2.96, 3.47, 3.61], "Si179–H268": [4.13, 4.02, 3.65, 2.97, 2.23, 1.44, 1.43], "Si183–H267": [3.05, 3.2, 2.8, 2.24, 1.7, 1.45, 1.44], "H267–H268": [0.74, 0.74, 0.74, 0.75, 0.91, 1.7, 1.79]}}, "r²SCAN": {"distance_along_it_angstrom": [0.0, 0.91, 1.87, 2.88, 3.91, 5.13, 6.49], "uncorrected_energy_eV": [0.0, 0.03, 0.1, 0.44, 1.11, -1.42, -1.67], "lengths_angstrom": {"Si179–Si183": [2.56, 2.56, 2.59, 2.65, 2.95, 3.43, 3.6], "Si179–H268": [4.09, 3.79, 3.46, 2.85, 2.24, 1.44, 1.43], "Si183–H267": [3.04, 3.25, 2.68, 2.15, 1.7, 1.45, 1.44], "H267–H268": [0.74, 0.74, 0.74, 0.75, 0.92, 1.72, 1.82]}}}, "hydrogen's_vibrations_in_r²SCAN": {"moving_atoms_with_all_others_held": ["H267", "H268"], "harmonic_modes_per_cm": {"start": [152, 198, 301, 329, 368, 4397], "top": ["874i", 564, 1017, 1195, 1685, 2217], "end": [761, 787, 878, 1021, 2451, 2523], "H₂ in the gas": [4437]}, "zero_point_energy_to_add_eV": {"barrier": {"H": 0.058, "D": 0.041}, "top_over_H₂_in_the_gas": {"H": 0.14, "D": 0.1}, "reverse_barrier": {"H": -0.108, "D": -0.076}, "reaction_energy": {"H": 0.166, "D": 0.117}}}, "rates": {"about": "Estimates as (kT/h) exp(−barrier/kT), with any zero-point term above, and with no entropy or tunnelling. They are for atoms that already lie as at that end, so the supply of a reactant isn't in them. A barrier under 0.15 eV has none, nor has a path with no top between its ends, or an end that is held or that lies over a dip. The isotope ratio is from the harmonic partition functions of the modes above. An error of 0.1 eV is a factor of 18 at 125 °C, and of 6 at 400 °C.", "forward at 125 °C": {"log10_per_second": {"HSE06": -1.9, "HISS": -1.5, "r²SCAN": -1.7, "r²SCAN+rVV10": -1.7, "RPBE": -6.0}, "spread_in_decades": 4.5, "rate_over_that_with_D_for_every_moving_H": 1.5}, "forward at 400 °C": {"log10_per_second": {"HSE06": 4.4, "HISS": 4.6, "r²SCAN": 4.5, "r²SCAN+rVV10": 4.5, "RPBE": 1.9}, "spread_in_decades": 2.7, "rate_over_that_with_D_for_every_moving_H": 1.7}, "reverse at 125 °C": {"log10_per_second": {"HSE06": -22.0, "HISS": -27.2, "r²SCAN": -20.9, "r²SCAN+rVV10": -20.7, "RPBE": -14.6}, "spread_in_decades": 12.6, "rate_over_that_with_D_for_every_moving_H": 2.7}, "reverse at 400 °C": {"log10_per_second": {"HSE06": -7.5, "HISS": -10.6, "r²SCAN": -6.9, "r²SCAN+rVV10": -6.7, "RPBE": -3.1}, "spread_in_decades": 7.5, "rate_over_that_with_D_for_every_moving_H": 1.9}}, "electrons_in_HSE06": {"gap of GaN, eV": 3.21, "start": {"iao_charges": {"H267": 0.0, "H268": 0.01, "Si183": 1.42, "Si179": 1.27}, "localised orbitals over the valence edge of GaN": [{"eV": 0.4, "spin": "both", "filling": 1.0, "largest_shares": {"Si183": 0.25, "Si179": 0.22, "O164": 0.1, "O216": 0.08}}]}, "top": {"iao_charges": {"H267": 0.0, "H268": 0.09, "Si183": 1.62, "Si179": 1.05}, "localised orbitals over the valence edge of GaN": [{"eV": 1.66, "spin": "both", "filling": 1.0, "largest_shares": {"Si179": 0.29, "H268": 0.16, "H267": 0.14, "O164": 0.08}}]}, "end": {"iao_charges": {"H267": -0.15, "H268": -0.12, "Si183": 1.56, "Si179": 1.42}, "localised orbitals over the valence edge of GaN": [{"eV": -0.16, "spin": "both", "filling": 1.0, "largest_shares": {"H268": 0.15, "H267": 0.11, "O164": 0.09, "O246": 0.06}}]}}, "ends_in_HSE06": {"start": [{"atom": "H267", "bonds_angstrom": {"H268": 0.745}}, {"atom": "H268", "bonds_angstrom": {"H267": 0.745}}, {"atom": "Si183", "bonds_angstrom": {"O212": 1.626, "O210": 1.632, "O236": 1.662, "Si179": 2.567}, "bond_angles_degrees": [91.9, 100.7, 103.3, 105.7, 109.0, 141.1]}, {"atom": "Si179", "bonds_angstrom": {"O164": 1.609, "O216": 1.641, "N6": 2.085, "Si183": 2.567}, "bond_angles_degrees": [88.3, 90.1, 98.5, 101.0, 111.9, 159.6]}], "end": [{"atom": "H267", "bonds_angstrom": {"Si183": 1.439}}, {"atom": "H268", "bonds_angstrom": {"Si179": 1.428}}, {"atom": "Si183", "bonds_angstrom": {"H267": 1.439, "O236": 1.612, "O210": 1.628, "O212": 1.629}, "bond_angles_degrees": [104.1, 106.0, 107.2, 107.6, 115.8, 116.6]}, {"atom": "Si179", "bonds_angstrom": {"H268": 1.428, "O164": 1.61, "O216": 1.624, "N6": 1.839}, "bond_angles_degrees": [104.5, 106.2, 110.7, 110.8, 111.1, 113.4]}]}, "near_atoms_in_HSE06_angstrom": {"start": {"H268": [1.32, -1.5, -1.18], "H267": [1.66, -0.86, -0.99], "Si183": [-1.01, 0.62, -0.99], "O160": [1.64, 0.37, 1.33], "Si179": [-1.42, 0.07, 1.49], "O210": [-1.57, -0.74, -1.7], "O246": [0.32, -1.68, 1.68], "O236": [0.11, 1.33, -1.98], "O212": [-2.25, 1.67, -1.01], "Si206": [1.8, -1.03, 2.0], "O158": [0.94, 2.9, 0.34], "Ga157": [1.69, 2.11, 1.76], "O216": [-1.91, 1.62, 1.71], "O164": [-2.67, -0.94, 1.37], "N6": [-1.06, -0.11, 3.53], "Si209": [-0.12, -3.23, 2.0], "O251": [3.04, -2.03, 1.56], "Si199": [-2.86, -1.39, -2.42], "O162": [-1.56, -3.59, 1.47], "Si190": [0.55, 2.55, -3.0], "O215": [0.19, -2.88, -3.17], "Si205": [-1.95, 3.16, 2.15], "Si193": [-3.1, 2.62, -2.0], "Ga161": [-3.1, -2.68, 1.82], "O232": [2.72, -2.27, -3.42], "Ga21": [-1.51, -1.87, 4.34], "Ga22": [-2.34, 1.12, 4.36], "H174": [-4.22, 0.73, 2.87]}, "top, those over 0.1 Å from the start": {"H268": [0.0, 0.0, 0.0], "H267": [0.53, -0.12, -0.73], "Si183": [-0.88, 0.67, -1.23], "O160": [1.71, 0.29, 1.32], "Si179": [-1.58, 0.07, 1.58], "O210": [-1.58, -0.67, -1.78], "O246": [0.41, -1.79, 1.67], "O236": [0.14, 1.45, -2.24], "O212": [-2.07, 1.75, -0.99], "O158": [0.92, 2.79, 0.32], "O216": [-2.21, 1.59, 1.77], "O164": [-2.84, -0.95, 1.46], "Si190": [0.6, 2.71, -3.16]}, "end, those over 0.1 Å from the start": {"H268": [-0.7, -0.46, 1.02], "H267": [0.03, 0.45, -0.34], "Si183": [-0.82, 0.82, -1.44], "O160": [1.67, 0.25, 1.36], "Si179": [-1.71, -0.07, 1.94], "O210": [-1.58, -0.53, -1.94], "O246": [0.54, -1.96, 1.71], "O236": [0.14, 1.55, -2.51], "O212": [-2.03, 1.85, -1.08], "Si206": [1.88, -1.15, 2.03], "O158": [0.94, 2.79, 0.3], "Ga157": [1.66, 2.0, 1.73], "O216": [-1.95, 1.52, 1.71], "O164": [-3.07, -0.9, 1.69], "N6": [-1.19, -0.2, 3.7], "Si209": [-0.15, -3.35, 2.08], "O251": [3.12, -2.11, 1.58], "Si199": [-2.87, -1.28, -2.54], "O162": [-1.62, -3.49, 1.51], "Si190": [0.6, 2.86, -3.33], "O215": [0.2, -2.78, -3.18], "Si193": [-3.04, 2.7, -2.01], "Ga161": [-3.22, -2.72, 1.92], "O232": [2.73, -2.16, -3.4], "Ga21": [-1.58, -1.99, 4.46], "Ga22": [-2.42, 1.09, 4.51], "H174": [-4.25, 0.65, 2.95]}}, "run_times": ["r²SCAN relaxation in our DFT code (266 atoms): 59 s on 16 vCPUs (AMD EPYC).", "r²SCAN single point with a search for lower states in our DFT code, 5 runs (265 to 267 atoms): 182 to 629 s each on 16 vCPUs (AMD EPYC, Intel Xeon).", "sketches of the reaction's routes from a model of springs: 6 s on 2 vCPUs (Intel Xeon).", "searches for saddles and their ends with a learned potential, and not DFT (267 atoms): 52 s on one shared H100.", "r²SCAN single point in our DFT code, 4 runs (267 atoms): 72 to 161 s each on 16 vCPUs (AMD EPYC 9755, Intel Xeon).", "r²SCAN relaxation of a reaction's end in our DFT code, 5 runs (265 to 267 atoms): 138 to 350 s each on 16 vCPUs (AMD EPYC, Intel Xeon).", "r²SCAN elastic band in our DFT code (267 atoms): 2,190 s on 16 vCPUs (AMD EPYC 9755).", "HSE06 relaxation in our DFT code (266 atoms): 371 s on 16 vCPUs (AMD EPYC).", "HSE06 single point with a search for lower states in our DFT code (266 atoms): 41 s on one H200.", "HSE06 relaxation of a reaction's end in our DFT code, 2 runs (267 atoms): 481 to 556 s each on 16 vCPUs (AMD EPYC).", "HSE06 elastic band in our DFT code (267 atoms): 5,989 s on 32 vCPUs (Intel Xeon).", "HSE06 single point with a search for lower states in our DFT code, 4 runs (265 to 267 atoms): 39 to 44 s each on one H100.", "HSE06 relaxation of a reaction's end in our DFT code (265 atoms): 18 s on one H100.", "HISS single point with a search for lower states in our DFT code, 4 runs (265 to 267 atoms): 54 to 63 s each on one H100.", "HISS single point with a search for lower states in our DFT code (266 atoms): 93 s on one H200.", "RPBE single point with a search for lower states in our DFT code, 5 runs (265 to 267 atoms): 111 to 410 s each on 16 vCPUs (AMD EPYC, Intel Xeon).", "r²SCAN+rVV10 single point with a search for lower states in our DFT code, 5 runs (265 to 267 atoms): 161 to 357 s each on 16 vCPUs (AMD EPYC, Intel Xeon).", "r²SCAN displacements of hydrogen in our DFT code, 3 runs (267 atoms): 374 to 1,121 s each on 16 vCPUs (AMD EPYC, Intel Xeon)."]}